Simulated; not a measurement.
{"formula": "Al7BN8", "space_group": "Cm", "property": "point defect", "of": {"defect": "interstitial N"}, "method": {"name": "HSE06 supercell at one k-point, with the atoms relaxed from where r²SCAN left them after a search in PBEsol, and corrected for its size, with r²SCAN's changes of energy in a larger supercell of 240 atoms", "program": "VASP 6.6.1, with our DFT code for the band gap and the permittivities, and pydefect 0.10.1 for the correction", "known_error": "This sort of defect wasn't checked systematically, but donors' levels deeper than 0.1 eV were 0.3 eV from measured ones on average, and anion vacancies' 0.5 eV; those tests had no larger supercell and no relaxation in the hybrid."}, "notes": ["Charges from +3 to −3 were calculated, in a supercell of 96 atoms whose images lie 9.8 Å apart. There, at one mean-value k-point, away from Γ, VASP relaxed 98 defect structures with PBEsol, and then, with r²SCAN, the best at each charge that the defect held. A relaxation stops, often at its first step in the second functional, once it is predicted to gain under 4 meV more in the first or 8 meV in the second, and that gain is counted. One that runs out of steps may have up to 50 meV left. The size correction (after Kumagai and Oba) uses a static permittivity of 8.9 to 9.6 by axis.", "The search stops at a charge of +3, though the defect has more electrons to lose. So a level may be missing where the Fermi level is low.", "Each charge's spin was chosen in PBEsol, at a k-point that splits degenerate levels, so a higher one may be the true one. Only its likeliest places were calculated, so a lower one may have been missed. Only the nearest neighbours are listed, so longer bonds may be left out.", "The remaining notes are on the crystal's structure and ground state.", "The gap in r²SCAN is typically 20 to 30% too narrow, by our tests."], "caution": "Some of these results are doubtful; see the notes after them.", "structure": {"cell": {"a": 9.765, "b": 6.091, "c": 7.182, "beta": 132.7}, "sites": [["Al", "2a", 0, 0, 0], ["Al", "2a", 0.0951, 0, 0.6771], ["Al", "2a", 0.5158, 0, 0.004], ["Al", "4b", 0.2637, 0.2519, 0.5113], ["Al", "4b", 0.3422, 0.2446, 0.1726], ["B", "2a", 0.5887, 0, 0.6741], ["N", "2a", 0.3235, 0, 0.0039], ["N", "2a", 0.4203, 0, 0.6709], ["N", "2a", 0.7938, 0, 0.9766], ["N", "2a", 0.9055, 0, 0.6749], ["N", "4b", 0.0727, 0.2707, 0.5221], ["N", "4b", 0.1504, 0.2458, 0.1743]], "relaxed_in": "r²SCAN", "starting_structure": "an ordered model of a disordered alloy, made by putting other elements into a structure from the Materials Project or the Crystallography Open Database and relaxing it with the learned potential PET-OMat"}, "values": {"host_band_gap_eV": 5.06, "stable_charges": null, "transition_levels": [{"charges": "+3/+2", "above_valence_band_eV": 0.59, "below_conduction_band_eV": 4.46}, {"charges": "+2/0", "above_valence_band_eV": null, "below_conduction_band_eV": null}, {"charges": "0/-1", "above_valence_band_eV": 2.55, "below_conduction_band_eV": 2.51}, {"charges": "-1/-3", "above_valence_band_eV": 3.53, "below_conduction_band_eV": 1.53}], "capture_of_a_carrier": {"charge_before": -1, "captures": "hole", "zero_phonon_line_eV": 2.55, "relaxation_energy_eV": 1.28, "mean_phonon_energy_meV": 85, "huang_rhys_factor": 15.1, "classical_barrier_to_nonradiative_capture_eV": 0.31, "emission_peak_if_radiative_eV": 1.27, "emission_width_at_300_K_eV": 0.81}}, "ground_state": {"method": "r²SCAN", "program": "our DFT code", "energy_above_hull_meV_per_atom": 136, "magnetic_order": "none"}, "notes_on_the_results": {"notes": ["VASP then relaxed the perfect cell and seven of the defect's structures in HSE06, on the same lattice. The perfect cell's atoms moved by up to 0.01 Å, which gained 0.01 eV, and the defect's structures were given the same moves beforehand. The valence-band top is the perfect cell's highest level, moved by r²SCAN's step from its k-point to the true top. The gap of 5.06 eV is HSE06's by our DFT code on r²SCAN's structure, less the 0.03 eV by which relaxing narrowed it at the cell's k-point.", "At a charge of +1 it was run only without spin, between two states that have spin. So a lower state there may have been missed, and the level that skips it isn't settled.", "With r²SCAN, VASP also relaxed the states that are stable or nearly so in a larger supercell, of 240 atoms whose images lie 14.4 Å apart, and corrected them likewise. That changed their energies by −0.35 eV at +3, −0.30 eV at +2, −0.06 eV at +1, −0.06 eV at 0, −0.04 eV at −1, 0.00 eV at −2 and +0.02 eV at −3. HSE06 wasn't run in that cell, and its energies at those charges are given the same changes.", "As the Fermi level rises through the gap, the defect's charge seems to go from +3 to +2, then 0, then −1, then −3. (+3/+2) lies 0.59 eV above the valence-band top and 4.46 eV below the conduction-band bottom. (+2/0) isn't settled, and came out 1.39 eV above the valence-band top and 3.67 eV below the conduction-band bottom. It takes more than one electron at once, but there the charge +1 lies 0.08 eV higher, so near that a negative U isn't shown. (0/−1) lies 2.55 eV above the valence-band top and 2.51 eV below the conduction-band bottom. (−1/−3) lies 3.53 eV above the valence-band top and 1.53 eV below the conduction-band bottom. It takes more than one electron at once (negative U), and there the charge −2 lies 1.01 eV higher.", "Counting from the valence-band top, the study from r²SCAN's energies, in HSE06's gap of 5.09 eV on r²SCAN's structure, has (+3/+2) at 0.65 eV; (+2/0) at 1.48 eV; (0/−1) at 2.66 eV; (−1/−3) at 3.56 eV.", "At a charge of −3, it has 6 Al at 1.93 to 2.03 Å and 1 N at 2.35 Å. At a charge of −1, it has 1 N at 1.50 Å and 1 Al at 1.83 Å, and one N atom has moved 0.8 Å away from it. At a charge of 0, with one unpaired electron and 61% of the atoms' spin on one N, it has 1 N at 1.38 Å, and one N atom has moved 0.7 Å away from it. At a charge of +2, with one unpaired electron and 80% of the atoms' spin on two N, it has 1 N at 1.18 Å, and one Al atom has moved 1.0 Å away from it. At a charge of +3, it has 1 N at 1.12 Å, and one Al atom has moved 1.1 Å away from it.", "The defect's own relaxation in HSE06 gained 0.06 eV at +3, 0.04 eV at +2, 0.03 eV at +1, 0.01 eV at 0, 0.01 eV at −1, 0.02 eV at −2 and 0.02 eV at −3.", "At a charge of −1 the defect can capture a hole from the valence-band top, which frees 2.55 eV. The atoms then move, by 2.4 amu^½ Å in mass-weighted distance, and give 1.28 eV to phonons, so the emission peaks at 1.27 eV. Of that relaxation, 0.24 eV is the correction for the cell's size, mostly for the ions' polarisation beyond it. The motion and its forces are only those within the cell. By the forces that set off that motion, the phonons' mean energy is 85 meV, and so the Huang–Rhys factor is 15. That makes the band 0.78 eV wide at half its height in the cold, and 0.81 eV at 300 K. The two states' parabolas cross 0.31 eV up, which is the classical barrier to capture without light. Any error in HSE06's gap passes into these energies. Stiff modes rule the phonons' mean energy, so the Huang–Rhys factor is a lower bound. In our one test, HSE06 put the emission of C in GaN 0.6 eV too low.", "HSE06 often makes so wide a gap too narrow, by a few tenths of an eV or, in the widest, by over 2 eV, so levels may lie further from one edge or both than is given, and one just inside the true gap may be missed."]}, "run_times": {"this_property": ["Our DFT code, r²SCAN single point (16 atoms, 4×4×4 k-mesh): 10 s on 4 vCPUs (AMD EPYC).", "Our DFT code, HSE06 single point (16 atoms, 32 k-points): 18 s on 16 vCPUs (AMD EPYC).", "Our DFT code, r²SCAN single point with band energies (16 atoms, 108 k-points, bands at 4 k-points): 11 s on 4 vCPUs (AMD EPYC).", "Our DFT code, r²SCAN DFPT Γ-point phonons, permittivity and Born charges with their ground state (16 atoms, 4×4×4 k-mesh, further k-points of its own for the field's response): 24 s on 16 vCPUs (AMD EPYC).", "pydefect, finite-size charge corrections, 114 runs: 2 to 4 s each on 4 vCPUs, summing to 4.2 min.", "Its runs, timed or not, include those on the perfect crystal, and the semilocal search for the defect's structures."]}}